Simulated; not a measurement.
{"formula": "KCuNiF6", "space_group": "Ima2", "property": "effective masses", "method": {"name": "r²SCAN+U without spin–orbit coupling or phonons, as the bare bands' conductivity masses, averaged over each edge's carriers at 300 K", "program": "The DFT code and BoltzTraP2 26.3.1"}, "notes": ["A carrier's mass is the harmonic mean over directions.", "The distance to the next band is the least at one k-point, among the states within 0.1 eV of the edge.", "The moments are held in their order, which a real crystal may have lost at 300 K. Another order, even of nearly the same energy, can halve or double a heavy mass.", "Values are capped at 50 mₑ. A heavier mass is only rough, and the interpolation's noise can make it far too light.", "These masses can depend strongly on the U, and with the same U two codes differed by a quarter in one of our tests. Real carriers in such a crystal may hop as small polarons, which are left out.", "The remaining notes are on the crystal's structure and ground state.", "A non-collinear magnetic order, of which none was calculated, may be lower.", "r²SCAN+U can choose the wrong magnetic order, or give one to a crystal that really has none."], "caution": "Some of these results are doubtful; see the notes after them.", "structure": {"cell": {"a": 7.151, "b": 10.053, "c": 7.195}, "sites": [["K", "4b", 0.25, 0.1473, 0], ["Cu", "4b", 0.25, 0.7494, 0.3365], ["Ni", "4a", 0, 0, 0.5846], ["F", "4b", 0.25, 0.0837, 0.5932], ["F", "4b", 0.25, 0.6904, 0.5881], ["F", "8c", 0.0598, 0.6279, 0.8871], ["F", "8c", 0.0609, 0.6223, 0.295]], "relaxed_in": "r²SCAN+U (U = 2.4 eV on Ni)", "starting_structure": "a calculated one from the Alexandria database"}, "values": {"electron_mass_mₑ": 4.8, "electron_masses_by_direction_mₑ": {"along c": 2.1, "along a": 13, "along b": 13}, "electron_density_of_states_mass_mₑ": 4.7, "effective_density_of_conduction_states_at_300_K_per_cm3": 2.6e+20, "distance_to_the_next_conduction_band_of_its_spin_eV": 0.0, "hole_mass_mₑ": 4.2, "hole_masses_by_direction_mₑ": {"along a": 1.4, "along b": "over 50", "along c": "over 50"}, "hole_density_of_states_mass_mₑ": 7.3, "effective_density_of_valence_states_at_300_K_per_cm3": 5e+20, "distance_to_the_next_valence_band_of_its_spin_eV": 0.16}, "ground_state": {"method": "r²SCAN+U", "program": "dft", "energy_above_hull_meV_per_atom": 5, "magnetic_order": "antiferromagnetic"}, "notes_on_the_results": {"notes": ["Holes: 1.44 mₑ along a, 100 along b and 470 along c, with a harmonic mean of 4.25. Their density-of-states mass, with all bands and valleys, is 7.34 mₑ. At the edge's own wavevector, the next band of its spin lies 0.21 eV lower. Among the states within 0.1 eV of the edge, that vertical distance falls to about 0.16 eV.", "The gap of these bands, 0.69 eV, is well under HSE06's, 1.89, but HSE06 can overstate the gaps of such compounds, so either may be the nearer.", "The magnetic cell is twice as large as the crystal's primitive cell. That folds the bands, so the next band can be the same one, brought from another wavevector.", "The remaining notes are on the crystal's structure and ground state.", "The crystal's relaxation began in space group Imma with 18 atoms in the primitive cell, and didn't keep that symmetry.", "The crystal has moments on Cu, which has no U, and in our tests on such compounds the gap in r²SCAN+U was typically a third of HSE06's."], "on_the_method": {"known_error": "We have no test on magnets or on bands as narrow as its electrons' and holes', whose masses depend strongly on the functional and the U, and whose real carriers often hop as small polarons."}}, "run_times": {"this_property": ["r²SCAN+U single point with band energies, 7 runs (36 atoms, 192 k-points, spin-polarised): from 2.2 min to 7.9 min (both of those: bands at 160 k-points) on 16 vCPUs, summing to 35 min.", "BoltzTraP2, band interpolation and Boltzmann transport (36 atoms, 16 bands, 395 irreducible k-points): 6 s on 4 vCPUs (AMD EPYC).", "Together these used 9.4 vCPU-hours."]}}